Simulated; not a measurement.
{"formula": "CaCdSn2Se4", "space_group": "P2/m", "property": "point defect", "of": {"defect": "Sn on Ca's site"}, "method": {"name": "HSE06 supercell at one k-point, with the atoms held where r²SCAN+rVV10 left them after a search in PBEsol, and corrected for its size", "program": "VASP 6.6.1, with our DFT code for the band gap and the permittivities, and pydefect 0.10.1 for the correction", "known_error": "This sort of defect wasn't checked systematically, but donors' levels deeper than 0.1 eV were 0.3 eV from measured ones on average, and anion vacancies' 0.5 eV; those tests had no host whose gap r²SCAN closes."}, "notes": ["Charges from +2 to −2 were calculated, in a supercell of 48 atoms whose images lie 11.0 Å apart. There, at one mean-value k-point, away from Γ, VASP relaxed 20 defect structures with PBEsol, and then, with r²SCAN+rVV10, the best at each charge that the defect held. A relaxation stops, often at its first step in the second functional, once it is predicted to gain under 4 meV more in the first or 8 meV in the second, and that gain is counted. One that runs out of steps may have up to 50 meV left. The size correction (after Kumagai and Oba) uses a static permittivity of 91 to 124 by axis, from our DFT code's perturbation theory with r²SCAN. That functional gives this crystal next to no gap, so the permittivity is a rough one, from a coarse k-mesh that avoids the points of high symmetry, and with the response to a field in HSE06.", "Only the nearest neighbours are listed, so longer bonds may be left out.", "The values leave out spin–orbit coupling."], "caution": "Some of these results are doubtful; see the notes after them.", "structure": {"cell": {"a": 7.232, "b": 4.174, "c": 7.271, "beta": 109.65}, "sites": [["Ca", "1a", 0, 0, 0], ["Cd", "1e", 0.5, 0.5, 0], ["Sn", "1f", 0, 0.5, 0.5], ["Sn", "1g", 0.5, 0, 0.5], ["Se", "2m", 0.2599, 0, 0.764], ["Se", "2n", 0.2494, 0.5, 0.2411]], "relaxed_in": "r²SCAN+rVV10", "starting_structure": "a calculated one from the Alexandria database"}, "values": {"host_band_gap_eV": 0.27}, "ground_state": {"method": "r²SCAN+rVV10", "program": "our DFT code", "energy_above_hull_meV_per_atom": 81, "magnetic_order": "none"}, "notes_on_the_results": {"notes": ["VASP then ran HSE06 on three of the defect's structures and on the perfect cell, with the atoms held. Those are the states that were stable in r²SCAN or might become so, and the hybrid hasn't tested any other charge. The valence-band top is the perfect cell's highest level, moved by r²SCAN's step from its k-point to the true top, and the gap of 0.3 eV is HSE06's by our DFT code.", "A carrier is widely spread in the hybrid. In so small a cell its exchange with itself and the size correction then make its level too deep, so that isn't settled.", "A charge of +2 isn't counted, since its last carriers are probably the band's own, which only so small a cell holds near the defect.", "As the Fermi level rises through the gap, the defect's charge seems to go from +2 to 0. (+2/0) isn't settled, and came out 0.01 eV above the valence-band top and 0.26 eV below the conduction-band bottom. It takes more than one electron at once, but there the charge +1 lies 0.03 eV higher, so near that a negative U isn't shown. No negative state was found to be stable in the gap.", "Counting from the valence-band top, the study from r²SCAN+rVV10's energies, in the same gap, has no level in the gap.", "At a charge of +2, it has 6 Se at 2.75 to 2.90 Å, where Ca had 6 Se at 2.93 Å. At a charge of 0, it has 6 Se at 2.80 to 3.15 Å, where Ca had 6 Se at 2.93 Å.", "At a charge of +2 a carrier has a wide orbital, which in so small a cell gains up to 0.11 eV too much by exchange with itself, so it may be bound that much less.", "That near the valence-band top, and at so high a charge, (+2/0) may not lie in the gap at all, given the error of the correction for the cell's size. Not every starting structure settled in the search for a distortion that traps an electron at a charge of +2, so a lower state at a charge of +1 may have been missed.", "In r²SCAN+rVV10 the crystal's bands meet or nearly do, so its step to the valence-band top is rough.", "The remaining notes are on the crystal's structure and ground state.", "The ground state's bands, in r²SCAN+rVV10, touch or overlap only slightly, and that functional can close a real gap."]}, "run_times": {"this_property": ["Our DFT code, r²SCAN single point, 2 runs (8 atoms): 12 s (48 k-points) and 30 s (200 k-points) on 4 vCPUs (Intel Xeon).", "Our DFT code, r²SCAN single point with band energies, 2 runs (8 atoms, 120 k-points): 12 s (bands at 193 k-points) and 49 s (bands at 951 k-points) on 16 vCPUs.", "Our DFT code, r²SCAN single point with band energies, 2 runs (8 atoms): 22 s (120 k-points, bands at 10 k-points) and 24 s (96 k-points, bands at 4 k-points) on 4 vCPUs (Intel Xeon).", "Our DFT code, HSE06 single point with band energies, 2 runs (8 atoms, 80 k-points): 1.9 min (bands at 2 k-points) and 3.8 min (bands at 5 k-points) on 16 vCPUs.", "Our DFT code, r²SCAN DFPT permittivity and Born charges with their ground state (8 atoms, 48 k-points): 2.9 min on 16 vCPUs (Intel Xeon).", "Our DFT code, HSE06 DFPT permittivity and Born charges with their ground state (8 atoms, 48 k-points): 14 min on 32 vCPUs (Intel Xeon).", "Our DFT code, r²SCAN DFPT Γ-point phonons with their ground state (8 atoms, 48 k-points): 8.3 min on 16 vCPUs (Intel Xeon).", "pydefect, finite-size charge corrections, 21 runs: 1 to 3 s each on 4 vCPUs (AMD EPYC), summing to 53 s.", "Its runs, timed or not, include those on the perfect crystal, and the semilocal search for the defect's structures."]}}